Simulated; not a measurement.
{"formula": "Pb", "space_group": "Fm-3m", "property": "the elastic constants, and the bulk, shear and Young's moduli", "method": {"name": "small strains, starting from the crystal as relaxed in revTPSS", "program": "VASP 6.6.1", "run_in": "revTPSS", "as_run": ["VASP strained the relaxed crystal, in revTPSS."], "in_general": "The cell is strained slightly along each independent direction, its atoms are relaxed, and the elastic constants are read from the stresses, in the ground state's own method and magnetic order. The moduli are Hill's means for a dense polycrystal at 0 K. They say how a perfect crystal gives at first, and nothing of when it yields or breaks. Our DFT code, VASP or ABINIT gives the forces and stresses, and our own scripts fit the constants to them. Outside our DFT code they also relax the atoms, and they correct VASP's stress for its cutoff."}, "notes": ["VASP strained the relaxed crystal, in revTPSS."], "caution": "Some of these results are doubtful; see the notes after them.", "structure": {"cell": {"a": 4.94}, "sites": [["Pb", "4a", 0, 0, 0]], "relaxed_in": "revTPSS", "starting_structure": "a measured one from the Crystallography Open Database"}, "values": {"bulk_modulus_in_GPa": 47, "shear_modulus_in_GPa": 14, "Young's_modulus_in_GPa": 38}, "notes_on_the_results": {"notes": ["Elastic constants in GPa (atoms relaxed under strains of about 2%): C₁₁ = 56.7, C₁₂ = 42.8, C₄₄ = 22.2.", "A polycrystal, by Hill's mean: bulk modulus 47.4 GPa, shear modulus 13.9 GPa, Young's modulus 38.1 GPa, Poisson's ratio 0.37. The crystal is so anisotropic that the mean is only a rough guide, since Reuss's and Voigt's bounds put the shear modulus between 11.8 and 16.1 GPa."]}, "run_times": {"this_calculation": ["The learned potential PET-OMat, finite-difference Hessian to precondition DFT's relaxation, 2 runs (1 atom): 1 s each on 4 vCPUs (AMD EPYC).", "VASP, revTPSS relaxation in a fixed cell for the elastic constants, 2 runs (1 atom, 23×23×23 k-mesh, 1 step): 2.1 to 2.3 min each on 16 vCPUs.", "Together these used 71 vCPU-minutes."]}}